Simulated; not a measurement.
{"formula": "Fe7Ni3", "space_group": "C2/m", "property": "magnetocrystalline anisotropy and orbital moments", "method": {"name": "r²SCAN with spin–orbit coupling, in the projected form, by second variation, summed by tetrahedra, without the spins' canting", "program": "dft", "known_error": "On 20 ferromagnetic metals in our tests, given their measured structures and orders, it had the measured easy direction for 16 and the anisotropy constant within a factor of two for 10, but another order can reverse its sign. r²SCAN has no unique form for spins that can tilt. On 60 random magnets with small cells, in the DFT code but with smearing, older PAW data and coarser k-meshes, the spin–orbit part in its multicollinear form, which we trust less, differed from the projected form's by a median of 21%, and had the other sign for 6."}, "notes": ["These values belong to the calculated collinear order, which may well not be the real one, and another order would have others.", "The anisotropy field is 2K/M, the magnetic hardness is √(K/μ₀M²), and the bound on the energy product is for a coercivity as large as that field.", "The anisotropy is for 0 K, and includes the dipolar energy. We haven't tested the orbital moments against measurements.", "An element's sites are numbered as they come in the structure.", "The remaining notes are on the crystal's structure and ground state.", "r²SCAN puts the magnetic metals Cr, Fe and Co too low in energy beside many of their compounds, so one that has been made can seem unstable, most of all where that element is among its competing phases.", "r²SCAN can give a metal moments that are too large, or that the real one lacks, and can choose the wrong order."], "caution": "The crystal's structure or ground state is in some doubt; see the notes after the results.", "structure": {"cell": {"a": 14.344, "b": 2.9, "c": 5.651, "beta": 101.34}, "sites": [["Fe", "2a", 0, 0, 0], ["Fe", "4i", 0.2005, 0, 0.6023], ["Fe", "4i", 0.3982, 0, 0.1984], ["Fe", "4i", 0.4002, 0, 0.7007], ["Ni", "2c", 0, 0, 0.5], ["Ni", "4i", 0.1978, 0, 0.103]], "relaxed_in": "r²SCAN", "starting_structure": "a calculated one from the Alexandria database"}, "values": {"anisotropy_constant_MJ_per_m3": 0.63, "anisotropy_energy_meV_per_magnetic_atom": 0.046, "easy_axis": "[3 0 −4]", "hard_axis": "b", "direction_is_clear_of_the_k_point_error": true, "anisotropy_field_T": 0.72, "magnetic_hardness_parameter": 0.4, "bound_on_the_energy_product_kJ_per_m3": 858, "spin_magnetisation_T": 2.22, "orbital_moments_μB": {"spins along [3 0 −4]": {"Fe1": 0.045, "Fe2": 0.046, "Fe3": 0.047, "Fe4": 0.059, "Ni1": 0.062, "Ni2": 0.072}, "spins along [0.26 0 1]": {"Fe1": 0.047, "Fe2": 0.05, "Fe3": 0.057, "Fe4": 0.048, "Ni1": 0.062, "Ni2": 0.055}}}, "measured": ["Measured on Fe0.7Ni0.3 (alloy, fcc, Fm-3m): saturation moment per atom 1.16 μB (powder, 5 K, 5 μm single-crystal particles, magnetization curve extrapolation)."], "ground_state": {"method": "r²SCAN", "program": "dft", "energy_above_hull_meV_per_atom": 39, "magnetic_order": "ferromagnetic"}, "notes_on_the_results": {"notes": ["Spin–orbit coupling is added to the collinear state by second variation. In r²SCAN the spin moments within atomic spheres are Fe1 2.69, Fe2 2.83, Fe3 2.98, Fe4 2.98, Ni1 1.00, Ni2 0.87 μB. The magnetic atoms are taken to be those of Fe1, Fe2, Fe3, Fe4, Ni1 and Ni2.", "The easiest direction is [3 0 −4]. Spins along [0.26 0 1] cost 0.046 meV per magnetic atom more, and along b, the hardest, 0.080. The barrier between the first two is K = 0.63 MJ/m³, to within about 0.03 from the k-points and how they are summed.", "In meV per magnetic atom, the energy along [0.26 0 1] less that along [3 0 −4] is made of +0.0374 from spin–orbit coupling in second variation with smearing, +0.0039 from removing the smearing and +0.0042 from the dipolar fields between the atoms (without a sample's shape). Half the change in each element's spin–orbit energy is Fe −0.0222, Ni +0.0595. That splits what two elements cause together equally between them, and would add up to the first part if second order were exact.", "Orbital moments are means over a site's atoms, projected on orthogonalised (Löwdin) atomic orbitals, in second variation, and positive where parallel to the atom's spin.", "The dipolar part is summed over the spin density of the run without spin–orbit coupling. It leaves out each atom's field on itself, taking an atom to be all the points that lie nearest to it.", "In its projected form, r²SCAN sees the spin density only along the direction that is being tested, so a tilt of the spins away from that direction has no exchange field. Symmetry lets the spins cant when they lie along some of these directions. The projected form leaves out the energy of that canting, which can exceed the whole anisotropy, and reverse its sign.", "The finest k-mesh has 3,240 points. The directions' energies are summed on it by tetrahedra, which have no smearing but converge more slowly with the k-mesh. The density, the spin and orbital moments and the elements' shares have a Gaussian smearing of 0.1 eV. The PAW data and the cutoff, of 561 eV, are the defaults of the DFT code.", "The remaining notes are on the crystal's structure and ground state.", "The crystal's relaxation moved far from the starting structure."]}, "run_times": {"this_property": ["r²SCAN single point (10 atoms, 405 k-points, spin-polarised): 37 s on 8 vCPUs (Intel Xeon).", "NumPy and SciPy, dipolar sum over the spin density: 4 s on 8 vCPUs (Intel Xeon).", "r²SCAN single point with force-theorem magnetic anisotropy, continued from the converged state (10 atoms, 405 k-points, 3,240-point k-mesh for the non-self-consistent bands, spin-polarised): 6.8 min on 8 vCPUs (Intel Xeon).", "Together these used 60 vCPU-minutes."]}}